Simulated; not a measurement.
{"formula": "Ni2RhPt3", "space_group": "P4/mmm", "property": "magnetic ground state among collinear orders", "method": {"name": "r²SCAN", "program": "dft", "known_error": "On metals of V to Ni other than oxides and halides in our tests, it told rightly whether a magnet has a net moment or is an antiferromagnet in 82 of 96, made strong magnets' net moments 14% too large on average, and gave moments to 13 of 22 that have no magnetic order. Its competing phases and elements may have used any of our builds. Put on one zero, their energies agreed within 0.13 meV per atom in nine of ten, but about one magnetic run in fifty ended in another state."}, "notes": ["The moments are spins alone, and a site's is that within a sphere whose radius is about 0.4 of its atom's shortest bond.", "A label such as Pt1 counts that element's sites, in the structure's order.", "The values with spin–orbit coupling rest on a further run, with no atom moved and the spins started along c. All the others leave it out.", "Moments that are too large can reverse the polarisation's sign, as they do in iron.", "In our tests r²SCAN made most magnetic metals' net moments too large, a few by over half. A weak moment can be several times too large, and even a large one may not be real.", "The magnetic orders were compared without spin–orbit coupling, which is strong on Rh, and can change which is lowest."], "caution": "Some of these results are doubtful; see the notes after them.", "structure": {"cell": {"a": 2.714, "c": 11.114}, "sites": [["Ni", "2g", 0, 0, 0.3393], ["Rh", "1a", 0, 0, 0], ["Pt", "1d", 0.5, 0.5, 0.5], ["Pt", "2h", 0.5, 0.5, 0.1789]], "relaxed_in": "r²SCAN", "starting_structure": "a calculated one from the Alexandria database"}, "values": {"magnetic_order": "ferromagnetic", "kind_of_order_is_decided_in_this_method": true, "net_moment_μB_per_formula_unit": 4.07, "magnetisation_T": 0.58, "site_moments_μB": {"Ni": 1.01, "Rh": 0.97, "Pt1": 0.39, "Pt2": 0.45}, "spin_polarisation_at_fermi_level_percent": -53, "with_spin_orbit": {"sizes_of_spin_moments_μB": {"Ni": 0.96, "Rh": 0.99, "Pt": 0.42}, "net_spin_moment_μB_per_formula_unit": 3.98}, "without_it_on_the_same_k_points": {"sizes_of_spin_moments_μB": {"Ni": 0.99, "Rh": 1.1, "Pt": 0.44}, "net_spin_moment_μB_per_formula_unit": 4.21}, "list_of_orders": [{"order": "parallel spins", "energy_meV_per_magnetic_atom": 0}, {"order": "spins opposed in all of the Ni–Ni pairs at 2.71 Å and all at 3.57 Å (0.5 μB on Rh and no moment on Pt)", "energy_meV_per_magnetic_atom": 29}, {"order": "spins opposed in half of the Ni–Ni pairs at 2.71 Å and none at 3.57 Å (0.5 μB on Rh and 0.1 μB on Pt)", "energy_meV_per_magnetic_atom": 48}, {"order": "spins opposed in half of the Ni–Ni pairs at 2.71 Å and all at 3.57 Å (0.4 μB on Rh and no moment on Pt)", "energy_meV_per_magnetic_atom": 53}]}, "ground_state": {"method": "r²SCAN", "program": "dft", "energy_above_hull_meV_per_atom": 11}, "notes_on_the_results": {"notes": ["By their coarse meshes of k-points, the list's energies can be several meV off.", "The polarisation is averaged over about 0.1 eV, and is negative since it favours the minority spin.", "This is the lowest state found from 24 collinear starts. The list's distances and energies, per Ni or Rh atom, are from rougher runs with fewer k-points, on the structure relaxed from parallel spins. With the two compared states relaxed and with the full k-points, the best other state lies 29 meV per Ni or Rh atom higher. The list leaves out further states, from +65 up."]}}